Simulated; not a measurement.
{"formula": "BaPdSi", "space_group": "P2_13", "property": "surface energy and work function", "of": {"face": "(1 1 1)", "terminations": ["Ba, with Pd at 0.76 Å beneath it as cut", "Si, with 3 Pd at 0.23 Å beneath it as cut"]}, "method": {"name": "r²SCAN on a slab", "program": "dft", "known_error": "In our r²SCAN tests, work functions were 0.2 eV too low on average and up to 0.7 (37 faces of 16 crystals), and five elements' mean surface energies within 21% of measurement; compounds' are untested."}, "notes": ["The surface stress is rough: in our test on one face of a metal, it went from 0.8 to 1.9 N/m with the mesh and the thickness.", "The cut breaks 12.9 Ba–Pd (3.11 to 3.45 Å), 7.7 Ba–Si (3.52 Å) and 3.9 Pd–Si (2.40 Å) bonds per nm², for the two new faces together.", "The slab's two sides differ, so its energy and stress are their means, and any pair of numbers is in the order of the terminations.", "The slab is bare and stoichiometric. A learned potential (PET-OMat) chose its cut and starting positions, from which r²SCAN relaxed it, with its middle held. A reconstruction may have been missed, and no other thickness was tried."], "caution": "The crystal's structure or ground state is in some doubt; see the notes after the results.", "structure": {"cell": {"a": 6.702}, "sites": [["Ba", "4a", 0.1132, 0.1132, 0.1132], ["Pd", "4a", 0.845, 0.845, 0.845], ["Si", "4a", 0.4047, 0.4047, 0.4047]], "relaxed_in": "r²SCAN", "starting_structure": "a calculated one from the Materials Project", "slab": {"atoms": 36, "thickness_A": 11.6, "surface_cell": {"a": 9.48, "b": 9.48, "gamma": 60.0}}}, "values": {"mean_surface_energy_J_per_m2": 1.01, "work_function_eV": [2.95, 3.36], "mean_tensile_surface_stress_averaged_over_directions_N_per_m": 0.4, "outer_atoms_move_out_from_slab_middle_A": [{"Ba": -0.11}, {"Si": 0.12}]}, "ground_state": {"method": "r²SCAN", "program": "dft", "energy_above_hull_meV_per_atom": 0, "magnetic_order": "none"}, "notes_on_the_results": {"notes": ["Another cut of this face gives 1.01 J/m², as the mean of its two sides.", "The remaining notes are on the crystal's structure and ground state.", "Learned potentials relaxed some other structures of this formula and put them higher, and DFT didn't calculate them, so one may still be lower."]}, "run_times": {"this_property": ["The learned potential PET-OMat, first guess at the structure, which DFT may not use (12 atoms): 9 s on 4 vCPUs (AMD EPYC).", "The learned potential PET-OMat, screening and relaxations of candidate slabs, 3 runs (at most 112 atoms): from 58 s (1 face) to 4.3 min (8 faces) on 16 vCPUs (AMD EPYC), summing to 6.7 min.", "r²SCAN relaxation in a fixed cell, 5 runs (cell with vacuum, 5 steps): from 25 s (36 atoms, 16 k-points) to 66 s (24 atoms, 36 k-points) on 16 vCPUs (AMD EPYC), summing to 4.1 min.", "r²SCAN single point, 7 runs: from 31 s (12 atoms, 810 k-points) to 65 s (36 atoms, 54 k-points, cell with vacuum) on 16 vCPUs (AMD EPYC), summing to 5.0 min.", "r²SCAN single point (12 atoms, 612 k-points): 3.0 min on 4 vCPUs (AMD EPYC).", "Together these used 4.4 vCPU-hours.", "These runs were for 5 cuts of its faces together."]}}